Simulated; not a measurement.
{"formula": "AuSBr", "space_group": "P2_1/c", "property": "Mössbauer parameters", "of": {"nucleus": "197Au"}, "method": {"name": "r²SCAN+rVV10", "program": "dft", "known_error": "Those of linear gold(I) were 11 to 38% too small, and those of square-planar gold(III) up to 1.9 mm/s off, most of all where the measured one is near zero."}, "notes": ["Spin–orbit coupling is left out, which can move the gradients at and beside Au. In our tests it moved some heavy elements' by next to nothing, and Bi's in Bi₂Se₃ by over half.", "The remaining notes are on the crystal's structure and ground state.", "In our tests on compounds of Rh, Ir, Pd, Pt or Au with oxygen or a halogen, the gap in r²SCAN+rVV10 was typically 30 to 50% narrower than HSE06's, which may itself be too wide."], "caution": "The crystal's structure or ground state is in some doubt; see the notes after the results.", "values": {"sites": {"Au": {"isomer_shift_mm_per_s": null, "quadrupole_splitting_mm_per_s": 1.04, "Vzz_1e21_V_per_m2": 9.62, "asymmetry": 0.3, "Vzz_axis": "at 72° to its shortest bond (to S)"}}}, "structure": {"cell": {"a": 6.588, "b": 7.248, "c": 6.504, "beta": 107.22}, "sites": [["Au", "4e", 0.0323, 0.1254, 0.278], ["S", "4e", 0.1657, 0.6453, 0.9727], ["Br", "4e", 0.3242, 0.0892, 0.1117]], "relaxed_in": "r²SCAN+rVV10", "starting_structure": "a calculated one from the Alexandria database"}, "ground_state": {"method": "r²SCAN+rVV10", "program": "dft", "energy_above_hull_meV_per_atom": 18, "magnetic_order": "none"}, "notes_on_the_results": {"notes": ["The parameters are for atoms at rest. Velocities are for the γ ray of 77.3 keV. The splitting has the sign of eQVzz, for the ground level's tabulated quadrupole moment Q of +547 mb (Stone, IAEA, INDC(NDS)-0833, 2021).", "At Au the isomer shift comes out as +1.31 mm/s.", "By Löwdin's projections in the DFT code, Au's d orbitals hold 9.38 electrons, and dxy + dx²−y² − (dxz + dyz)/2 − dz² is −0.38, with z along the axis of Vzz. These counts move charge from anions to cations, so they compare only between sites with like neighbours, and to about 0.03 electron. A positive imbalance makes Vzz more positive, but uneven p orbitals, which aren't counted, often outweigh it.", "The isomer shift is against a source in Pt, from the density at the nucleus by a straight line that is fitted to the measured shifts of 12 sites. It misses those by nearly a fifth of their range, so the shift isn't given as a value.", "The remaining notes are on the crystal's structure and ground state.", "The crystal lies 18 meV per atom above another structure of this formula, one from our own calculations in space group R-3."]}, "run_times": {"this_property": ["r²SCAN+rVV10 single point with electric field gradients (12 atoms, 144 k-points): 34 s on 4 vCPUs (Intel Xeon).", "r²SCAN+rVV10 single point (12 atoms, 144 k-points): 16 s on 16 vCPUs (Intel Xeon).", "Together these used 6.5 vCPU-minutes."]}}